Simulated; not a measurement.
{"formula": "LaP5", "space_group": "P2_1/m", "property": "band gap under pressure", "method": {"name": "r²SCAN, from cells of slightly less and more volume with the shape and atoms relaxed, at 0 K", "program": "dft", "known_error": "In our tests of r²SCAN on nine mostly stiff crystals without moments, the gap's dE/d ln V was on average 1.0 eV from the measured one and its dE/dP 7 meV per GPa, though a soft crystal's error per GPa can be many times that."}, "notes": ["The remaining notes are on the crystal's structure and ground state.", "A crystal with this formula and space group has been made, but this one began from another, predicted structure, and needn't have the same arrangement of atoms."], "caution": "Some of these results are doubtful; see the notes after them.", "values": {"gap_slope_with_pressure_meV_per_GPa": -38.2, "gap_slope_with_log_volume_eV": 1.27, "least_direct_gap_slope_with_log_volume_eV": null, "hydrostatic_bulk_modulus_GPa": 33.1}, "structure": {"cell": {"a": 5.065, "b": 9.698, "c": 5.564, "beta": 103.58}, "sites": [["La", "2e", 0.0239, 0.25, 0.3619], ["P", "2e", 0.3001, 0.25, 0.9193], ["P", "4f", 0.2983, 0.5355, 0.3953], ["P", "4f", 0.3837, 0.589, 0.0445]], "relaxed_in": "r²SCAN", "starting_structure": "a calculated one from the Alexandria database"}, "ground_state": {"method": "r²SCAN", "program": "dft", "energy_above_hull_meV_per_atom": 0, "band_gap_eV": 0.1, "magnetic_order": "none"}, "notes_on_the_results": {"notes": ["With 1% less and more volume (steps of 0.01 in ln V), and the shape and atoms relaxed, the pressure changes by +0.30 and −0.36 GPa, which is a bulk modulus of 33.1 GPa. Each 1% of volume changes a by 0.77%, b by 0.07% and c by −0.05%, and the angles too.", "The r²SCAN gap changes by −12 meV when squeezed and by +13 meV when stretched, so dE/d ln V is 1.27 eV and dE/dP is −38.2 meV per GPa.", "The least direct gap changes by −18 meV when squeezed and by +14 meV when stretched. Those make no single slope. The squeezed side alone gives a dE/d ln V of 1.76 eV and the stretched side 1.35, and neither counts as a result.", "The remaining notes are on the crystal's structure and ground state.", "In r²SCAN, a gap as narrow as this crystal's is often half the real one, or less."]}, "run_times": {"this_property": ["r²SCAN relaxation in a fixed cell, 9 runs (12 atoms, 144 k-points): from 12 s (3 steps) to 30 s (5 steps) on 16 vCPUs (AMD EPYC), summing to 2.5 min.", "r²SCAN single point with band energies, 3 runs (12 atoms, bands at 174 k-points): from 12 s to 13 s (both of those: 84 k-points) on 16 vCPUs (AMD EPYC), summing to 38 s.", "Together these used 51 vCPU-minutes."]}}